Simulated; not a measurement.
{"formula": "Li7IrO6", "space_group": "R3", "property": "orbital make-up of the electronic states", "method": {"name": "r²SCAN, with Löwdin's projections of the states", "program": "our DFT code", "known_error": "In our tests on 61 crystals, our DFT code and VASP agreed within 0.05 eV on a centre and 1 point on a share nine times in ten, but another choice of orbitals often changes a share by 10 to 60% of itself, and typically moves a centre by 0.1 eV, or by 0.3 for an early metal's d and 0.7 for a metal's p."}, "notes": ["Our DFT code projects the states on free atoms' orbitals, made orthogonal by Löwdin's method, and our own script averages over energy, so counts and shares are approximate.", "A shell's centre is the mean energy of the middle 80% of its filled states, over all its element's atoms, and its marks are the means around their 10% and 90% points. Its count includes its share of the bonds, so a formally empty shell has one too.", "What a shell has below the lowest energy that is counted, as in the 2s bands of N, O and F, is left out, so its count can be short.", "Energies are from the valence-band top, and states are counted down to −12 eV. A shell may have gaps between its marks, so its centre is a mean and needn't be a level. Weight in a distant band can pull a mark far out, and the centre too.", "The shares of the highest filled and the lowest empty state are means over any states that are degenerate with them. Those within 0.3 eV can differ, since a flatter band nearby can outweigh that state.", "The rest of the states lies in shells that aren't named, such as most elements' outer s, or in no orbital, as between the atoms. Most metals' empty p shells aren't projected on, so their neighbours' counts and shares take in part of that weight.", "These states are calculated without spin–orbit coupling, which would split Ir 5d.", "The remaining notes are on the crystal's structure and ground state.", "The magnetic orders were compared without spin–orbit coupling, which is strong on Ir, and can change which is lowest.", "r²SCAN can choose the wrong magnetic order, or give one to a crystal that really has none."], "caution": "The crystal's structure or ground state is in some doubt; see the notes after the results.", "structure": {"cell": {"a": 5.52, "c": 14.197}, "sites": [["Li", "3a", 0, 0, 0], ["Li", "9b", 0.0102, 0.6229, 0.4564], ["Li", "9b", 0.0116, 0.2848, 0.5682], ["Ir", "3a", 0, 0, 0.3461], ["O", "9b", 0.0461, 0.3743, 0.0944], ["O", "9b", 0.0528, 0.7007, 0.9317]], "relaxed_in": "r²SCAN", "starting_structure": "a calculated one from the Open Quantum Materials Database"}, "values": {"filled_shells": {"Ir 5d": {"electrons_per_atom": 6.4, "centre_eV": -4.61, "lower_mark_eV": -6.6, "upper_mark_eV": -0.4}, "O 2p": {"electrons_per_atom": 5.2, "centre_eV": -3.41, "lower_mark_eV": -6.0, "upper_mark_eV": -1.6}}, "shares_within_0.3_eV_of_the_valence_band_top_percent": {"Ir 5d": 50, "O 2p": 46, "the rest": 4}, "shares_within_0.3_eV_of_the_conduction_band_bottom_percent": {"Ir 5d": 55, "O 2p": 41, "the rest": 4}, "shares_of_the_highest_filled_state_percent": {"O 2p": 48, "Ir 5d": 48, "the rest": 4}, "shares_of_the_lowest_empty_state_percent": {"Ir 5d": 55, "O 2p": 39, "the rest": 5}}, "ground_state": {"method": "r²SCAN", "program": "our DFT code", "energy_above_hull_meV_per_atom": 34, "magnetic_order": "antiferromagnetic"}, "notes_on_the_results": {"notes": ["The remaining notes are on the crystal's structure and ground state.", "In its magnetic order, a distortion strains the crystal by up to 1.8% and shifts atoms by up to 0.07 Å, which is averaged out in the structure that is given.", "Without a U, the gap in r²SCAN of a compound with moments on an open d shell can be several times too narrow.", "By the formula's charges, its Ir has four 5d electrons, and in an octahedron spin–orbit coupling usually leaves such an ion with no moment (J = 0). So the real crystal may well have no moments on Ir, and no order of them. In our tests K₂OsBr₆ and Ba₂YIrO₆ kept their moments even with the coupling, though both are really non-magnetic (Warzanowski et al., doi:10.1103/PhysRevB.108.125120, 2023; and Hammerath et al., arXiv:1707.06027, 2017)."]}, "run_times": {"this_property": ["Our DFT code, r²SCAN single point with density of states (28 atoms, 120 k-points, 700-point k-mesh for the density of states, spin-polarised): 3.9 min on 16 vCPUs (AMD EPYC)."]}}